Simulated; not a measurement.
{"title": "A matched pair for the selective deposition of Mo: Mo(CO)₆, with PhSH as the inhibitor, on TiN(100) and on SiO₂", "precursor": "Mo(CO)₆ [hexacarbonylmolybdenum]", "inhibitor": "PhSH [benzenethiol]", "co-reactant": "H₂ [hydrogen]", "series": ["Selective deposition: each precursor, after PhSH [benzenethiol], on two surfaces. The first is bare TiN(100), and the second is amorphous SiO₂ with 4.1 OH per nm²", "Selective deposition: Mo(CO)₆ [hexacarbonylmolybdenum], after each inhibitor, on two surfaces. The first is bare TiN(100), and the second is amorphous SiO₂ with 4.1 OH per nm²"], "method": "Plane-wave PAW DFT, on periodic slabs. Learned potentials quenched any glass and proposed the poses and paths, and r²SCAN+rVV10 refined the lowest, so it gives the structures, bond lengths and charges. The other functionals' energies are single points on those structures, with hybrids only where the slab has a gap. A lower pose or path may exist, and only a few sorts of first reaction were searched. On a layer those were up to three sorts at what is left of the surface, and one attack on the inhibitor.", "known_errors": "Such calculations failed our test of whether they predict a measured selectivity. A kinetic rule, which we fixed beforehand, turned their energies into a call of growth on one surface, on the other, or with no selectivity. It was right for 22 of 50 published cases (44%), where always saying “no selectivity” is right for 25. Of the 25 selective cases it got 6 and had 3 backwards, and it called 9 of the other 25 selective. Where all the functionals agreed it was right for 19 of 38. On 24 further cases it got 11, as does that same guess. This tests the slabs, the energies and that rule together, and says nothing of any one energy's accuracy. The simpler comparisons of rates that are given here weren't tested themselves, and neither they nor the methods' agreement should be read as a forecast of whether or where a film grows. Each surface is one small, ideal patch, which is taken to stay as it is. A rate is that of the most reactive site that was found, however scarce, so a face with few such sites can seem as reactive as one with many. Steps, grain boundaries, dirt, later reactions, the precursor's decomposition in the gas and the growth of nuclei are left out, so a ratio of first steps' rates isn't a film's selectivity. This method's transition states missed our check against measurements: r²SCAN+rVV10 put 18 of 19, mostly of small molecules on silicon and metals, lower against the gas than experiments do, and was off by 0.38 eV on average (76% of their mean size, or 3.7 decades in a rate at 250 °C), and rev-vdW-DF2 by 0.30 eV (59%). A second check judged r²SCAN+rVV10's mean errors by pass marks that we fixed beforehand. Its measurements are mostly of small molecules, and its desorptions mostly of weakly bound ones, near 200 K. The 55 free-energy barriers to desorption from metals were 22% off, mostly too high, which passes, but is no better than guessing one value for all (rev-vdW-DF2 was 30% off, mostly too low, and misses). Without Au and Ag r²SCAN+rVV10's error is 32%, which would miss. The 31 on bare oxides and graphite were 18% off, which passes (rev-vdW-DF2 was 29% off, and misses). The 20 prefactors of desorption were 1.5 decades off, mostly too high, which only just passes, but is no better than guessing one value for all. The 16 free-energy barriers to a first reaction on metals were 26% off, mostly too low, which misses (rev-vdW-DF2 was 26% off, mostly too low, and misses). The 14 free-energy barriers to a layer's decomposition on metals were 51% off, mostly too high, which misses, and is no better than guessing one value for all (rev-vdW-DF2 was 50% off, and misses). The worst was four times too high, in a perfect layer that left its fragments no free site, and 3 more layers gave no value. The 10 chances that a precursor reacts at a collision were 4.2 decades off, too high in 8, which misses, and is no better than guessing one value for all (rev-vdW-DF2 was 4.0 decades off, too high in 8, and misses). About half of those references are our estimates from the dose that saturates a face, whereas the calculation is for its best site. The 12 chances that H₂ or CH₄ reacts at a collision with a metal were 1.6 decades off, too high in 12, which passes (rev-vdW-DF2 was 1.0 decades off, too high in 10, and passes). The 43 full layers' densities were 27% off, which misses. On metals the outcome was right for 42 of 43 molecules that react on heating, and 18 of 27 that leave whole, which misses. Another 5 of its slowest cases hadn't ended. No rate was checked for a precursor of Mo, Ru or Hf, on a native oxide, or for any precursor on a layer. The SiO₂ slab isn't in its lowest form. The values here count from the slab as it was prepared, unless they say otherwise.", "definitions": "Energies are electronic ones, in eV, with no zero-point term. A binding energy, a top and a reaction energy count from the surface and the molecule apart, and are negative where they lie lower. A reaction's top is its highest saddle, or what stands in for one, and its products may lie higher still. Its barrier is that top above the whole molecule's bound state, as it's given. No barrier was searched between that state and the gas or a path's start, so the desorption barrier is taken as the binding's size. A reaction's values are those of the site where its path was followed, and its product may lie lower at another. A table of the fastest reaction's rates takes each method's own fastest at each temperature. But on a layer each reaction's way in from the gas was followed too, and gives the top where it's the harder step. A layer's loss counts from the intact layer, with any co-reactant apart. It's that of one of the better-held molecules, so a weaker one may go sooner, and the last ones later. A method that has no value for it is given r²SCAN+rVV10's in the fates. Those and the uptakes are a freshly dosed layer's, before any co-reactant. A star marks what is bound to the surface, and ·H a molecule or ligand that has taken up a hydrogen.", "rates": {"about": "Rates are by transition-state theory, from each named method's energies on r²SCAN+rVV10's structures, with a value for each temperature. The spread is the range of the methods' logarithms. rev-vdW-DF2 and optB88-vdW are close kin, so their agreement shows little. Gases are ideal, with their translation, rigid rotation, symmetry number and spin. Calculated vibrations are r²SCAN+rVV10's harmonic ones, of the whole molecule and of the surface's light atoms that it engages. A small imaginary one counts as real, and any under 50 cm⁻¹ is raised to that. Estimated vibrations come from a rule of ours, which turns a gas's rigid motions into soft vibrations and is fitted to calculated ones, so their prefactors are only typical ones. On 919 calculated states, most of them outside that fit, it misses the free energy's thermal part by 12% on average (about 13-fold in a rate at 280 °C), and by far more with bulky ligands, so it's shifted to match a like calculated state where there is one. For a bulky precursor that is bonded or reacting on an insulator's layer, that shift instead comes from fits of ours to how tightly its structure is held, made on about 4,000 calculated states. With each face left out in turn, they miss those states' thermal part by 5% on average (about threefold in a rate at 250 °C). They're less sure in the most crowded states, and at a top that is no saddle. On a conductor's layer the same fits are used, and are less sure, since they were made on insulators. They're corrected there by half of their mean miss on the clean face, for that precursor or else for others. Every site is taken to cover 0.2 nm², to match the calculated one, to ignore its neighbours and to trap each molecule that strikes it while it's empty. Desorption follows from that by detailed balance. “At once” marks a constant over kT/h, about 10¹³ s⁻¹, where this theory fails and no spread is given. A reaction's rate is how fast an unreacted site is converted for good, if that were its only reaction. A product can fall back until its by-product leaves, or until a further step uses it up, which is assumed to take a second. Only the time that a site spends unreacted is counted, so a rate can exceed that step's. A layer's group that leaves as a molecule counts as lost only once it's in the gas. An H atom that splits off an arriving molecule on a metal is assumed not to return. The rate includes the wait for a molecule, so it can't exceed the collisions, and methods that all reach that limit may still differ on the barrier. Tunnelling, other conformers and a weakly bound molecule's free gliding are left out, so the spread isn't the whole error. These are single steps on an ideal face, and not rates of growth.", "celsius": [150, 250, 350], "pressures_Pa": {"precursor": 10, "inhibitor": 100, "co-reactant": 100}}, "surfaces": {"TiN(100)": {"is": "bare TiN(100)", "work_function_eV": {"r²SCAN+rVV10": 2.79}}, "SiO₂": {"is": "amorphous SiO₂ with 4.1 OH per nm²", "note": "This is one patch of 1.5 nm² of one glass, whose sites differ from each other and from other patches'. It has strained small rings, and hollows about 5 Å deep.", "slab's_band_edges_from_the_vacuum_eV": {"r²SCAN+rVV10": {"highest_filled": -8.15, "lowest_empty": -1.93}, "HSE06-D3(BJ)": {"highest_filled": -9.09, "lowest_empty": -1.75}}}}, "precursor_on_the_clean_surfaces": {"TiN(100)": {"cell": "1.16 nm², 104 atoms before the gas, 3×3 k-points and 540 eV", "whole_molecule": {"held_by": "2 bonds between its C and the face's Ti and 4 bonds between its O and the face's Ti", "shortest_distances_Å": {"its C to the face's Ti": 2.12, "its O to the face's Ti": 2.11}, "its_most_stretched_bond": "Mo–C, by 9%", "bader_charge_of_the_bound_molecule_e": -1.31, "binding_energy_eV": {"r²SCAN+rVV10": -1.66, "rev-vdW-DF2": -1.1, "optB88-vdW": -1.33, "spread": "0.56 eV (34%)"}, "vibrations": "calculated", "desorption": {"log10_prefactor_per_second_at_250_C": 19.5, "log10_rate_constant_per_second": {"r²SCAN+rVV10": [0.3, 4.0, 6.5], "rev-vdW-DF2": [7.0, 9.4, 11.0], "optB88-vdW": [4.2, 7.2, 9.1], "spread": [6.7, 5.4, 4.5]}}}, "fastest_reaction_by_r²SCAN+rVV10_at_250_C": {"equation": "Mo(CO)₆ → Mo(CO)₅* + CO* (one of its paths)", "doubts": ["Some of these results are doubtful; see the notes after them."], "sort": "scission of its Mo–CO bond", "lengths_at_its_top_Å": {"Mo–C, parting": 2.5}, "bader_charge_of_the_gas's_atoms_at_its_end_e": -1.59, "barrier_eV": {"r²SCAN+rVV10": 0.57, "rev-vdW-DF2": 0.53, "optB88-vdW": 0.51, "spread": "0.06 eV (11%)"}, "top_eV": {"r²SCAN+rVV10": -1.09, "rev-vdW-DF2": -0.57, "optB88-vdW": -0.82, "spread": "0.52 eV (48%)"}, "reaction_energy_eV": {"r²SCAN+rVV10": -2.49, "rev-vdW-DF2": -1.81, "optB88-vdW": -2.11, "spread": "0.68 eV (27%)"}, "vibrations": "calculated", "log10_prefactor_per_second_at_250_C": 13.7, "notes_on_the_results": {"doubts": ["Its saddle is DFT's version of a proposed path's top, and wasn't joined to the reactants and the product, so a higher one may lie on the way.", "Its reaction energy is that of a lower form of the product, to which no way was calculated."]}}, "log10_rate_of_the_fastest_reaction_per_site_per_second": {"r²SCAN+rVV10": [4.2, 4.2, 3.8], "rev-vdW-DF2": [4.1, 1.4, -1.3], "optB88-vdW": [4.2, 3.9, 1.1], "spread": [0.1, 2.8, 5.1]}, "other_reactions": [{"equation": "Mo(CO)₆ → MoC₆O₆*, with new covalent bonds", "no_result": "DFT followed it, but its top, its product or its rate was unsound, so its values are left out. As calculated it wasn't clearly faster than those that are given, though it might be."}, {"equation": "Mo(CO)₆ → Mo(CO)₅* + CO* (one of its paths)", "doubts": ["Some of these results are doubtful; see the notes after them."], "r²SCAN+rVV10": {"top_eV": -0.45, "reaction_energy_eV": -2.49}, "notes_on_the_results": {"doubts": ["Its saddle is very loose, or another motion's.", "Its reaction energy is that of a lower form of the product, to which no way was calculated."]}}]}, "SiO₂": {"cell": "1.45 nm², 101 atoms before the gas, 1×1 k-points and 540 eV", "whole_molecule": {"held_by": "2 hydrogen bonds between its O and the face's H", "shortest_distances_Å": {"its O to the face's H": 1.9}, "bader_charge_of_the_bound_molecule_e": 0.0, "binding_energy_eV": {"r²SCAN+rVV10": -0.76, "rev-vdW-DF2": -0.64, "optB88-vdW": -0.95, "HSE06-D3(BJ)": -0.89, "ωB97M-V": -0.78, "spread": "0.31 eV (41%)"}, "vibrations": "calculated", "desorption": {"log10_prefactor_per_second_at_250_C": 17.6, "log10_rate_constant_per_second": {"r²SCAN+rVV10": [9.9, 11.4, 12.3], "rev-vdW-DF2": [11.3, 12.5, "at once"], "optB88-vdW": [7.5, 9.5, 10.8], "HSE06-D3(BJ)": [8.3, 10.1, 11.3], "ωB97M-V": [9.6, 11.1, 12.2], "spread": [3.8, 3.0, null]}}}, "fastest_reaction_by_r²SCAN+rVV10_at_250_C": {"equation": "Mo(CO)₆ → Mo(CO)₅* + CO", "sort": "loss of its CO to the gas", "lengths_at_its_top_Å": {"Mo–C, parting": 3.02, "Mo–O, forming": 2.88}, "barrier_eV": {"r²SCAN+rVV10": 1.13, "rev-vdW-DF2": 1.16, "optB88-vdW": 1.09, "HSE06-D3(BJ)": 1.14, "ωB97M-V": 0.99, "spread": "0.17 eV (15%)"}, "top_eV": {"r²SCAN+rVV10": 0.37, "rev-vdW-DF2": 0.52, "optB88-vdW": 0.14, "HSE06-D3(BJ)": 0.25, "ωB97M-V": 0.22, "spread": "0.38 eV (103%)"}, "reaction_energy_with_the_by_product_in_the_gas_eV": {"r²SCAN+rVV10": 0.25, "rev-vdW-DF2": 0.41, "optB88-vdW": 0.06, "HSE06-D3(BJ)": 0.16, "ωB97M-V": 0.05, "spread": "0.36 eV (144%)"}, "desorption_barrier_of_the_by_product_eV": {"r²SCAN+rVV10": 0.11, "rev-vdW-DF2": 0.09, "optB88-vdW": 0.14, "HSE06-D3(BJ)": 0.12, "ωB97M-V": 0.11, "spread": "0.05 eV (45%)"}, "vibrations": "calculated", "log10_prefactor_per_second_at_250_C": 13.3}, "log10_rate_of_the_fastest_reaction_per_site_per_second": {"r²SCAN+rVV10": [-5.7, -4.7, -4.0], "rev-vdW-DF2": [-7.4, -6.1, -5.2], "optB88-vdW": [-2.9, -2.5, -2.1], "HSE06-D3(BJ)": [-4.2, -3.5, -3.0], "ωB97M-V": [-3.8, -3.2, -2.7], "spread": [4.5, 3.6, 3.1]}}}, "inhibitor_on_the_clean_surfaces": {"TiN(100)": {"cell": "1.16 nm², 104 atoms before the gas, 3×3 k-points and 510 eV", "whole_molecule": {"held_by": "1 bond between its S and the face's Ti", "shortest_distances_Å": {"its S to the face's Ti": 2.71}, "bader_charge_of_the_bound_molecule_e": -0.1, "binding_energy_eV": {"r²SCAN+rVV10": -1.2, "rev-vdW-DF2": -1.03, "optB88-vdW": -1.18, "spread": "0.17 eV (14%)"}, "vibrations": "calculated", "desorption": {"log10_prefactor_per_second_at_250_C": 17.4, "log10_rate_constant_per_second": {"r²SCAN+rVV10": [4.2, 6.8, 8.5], "rev-vdW-DF2": [6.3, 8.4, 9.9], "optB88-vdW": [4.5, 7.0, 8.6], "spread": [2.1, 1.6, 1.4]}}}, "fastest_reaction_by_r²SCAN+rVV10_at_250_C": {"equation": "PhSH → SPh* + H*, by S–H scission, with the H going to the face's N", "doubts": ["Some of these results are doubtful; see the notes after them."], "sort": "scission of its S–H bond at the face's N", "lengths_at_its_top_Å": {"S–H, parting": 1.5, "H–N, forming": 1.56}, "bader_charge_of_the_gas's_atoms_at_its_end_e": -0.32, "barrier_eV": {"r²SCAN+rVV10": 0.15, "rev-vdW-DF2": 0.18, "optB88-vdW": 0.21, "spread": "0.06 eV (40%)"}, "top_eV": {"r²SCAN+rVV10": -1.05, "rev-vdW-DF2": -0.85, "optB88-vdW": -0.97, "spread": "0.20 eV (19%)"}, "vibrations": "calculated", "log10_prefactor_per_second_at_250_C": 12.4, "notes_on_the_results": {"doubts": ["By r²SCAN+rVV10 at 250 °C its H could return within a second, so its rate holds only if that H is carried off."]}}, "log10_rate_of_the_fastest_reaction_per_site_per_second": {"r²SCAN+rVV10": [5.4, 5.3, 5.3], "rev-vdW-DF2": [5.4, 5.3, 5.3], "optB88-vdW": [5.4, 5.3, 5.3], "spread": [0.0, 0.0, 0.0]}, "other_reactions": [{"equation": "PhSH → SPh* + H*, by S–H scission, on the face's metal atoms", "doubts": ["Some of these results are doubtful; see the notes after them."], "notes_on_the_results": {"doubts": ["Its reaction energy is that of a lower form of the product, to which no way was calculated."]}}, {"equation": "PhSH → SH* + C₆H₅*", "r²SCAN+rVV10": {"top_eV": -0.51}, "notes_on_the_results": {"doubts": ["At 250 °C its product mostly falls back."]}}]}, "SiO₂": {"cell": "1.45 nm², 101 atoms before the gas, 1×1 k-points and 540 eV", "whole_molecule": {"held_by": "1 hydrogen bond between its S and the face's H and 1 hydrogen bond between its H and the face's O", "shortest_distances_Å": {"its S to the face's H": 2.16, "its H to the face's O": 2.23}, "bader_charge_of_the_bound_molecule_e": 0.07, "binding_energy_eV": {"r²SCAN+rVV10": -0.94, "rev-vdW-DF2": -0.9, "optB88-vdW": -1.17, "HSE06-D3(BJ)": -1.11, "ωB97M-V": -0.98, "spread": "0.27 eV (29%)"}, "vibrations": "calculated", "desorption": {"log10_prefactor_per_second_at_250_C": 17.4, "log10_rate_constant_per_second": {"r²SCAN+rVV10": [7.6, 9.5, 10.7], "rev-vdW-DF2": [8.1, 9.9, 11.1], "optB88-vdW": [4.9, 7.3, 8.9], "HSE06-D3(BJ)": [5.6, 7.9, 9.4], "ωB97M-V": [7.1, 9.1, 10.4], "spread": [3.2, 2.6, 2.2]}}}, "fastest_reaction_by_r²SCAN+rVV10_at_250_C": {"equation": "OH* + PhSH → SPh* + H₂O", "sort": "condensation of its S–H with the face's O–H group", "lengths_at_its_top_Å": {"S–H, parting": 1.93, "Si–O, parting": 1.78, "H–O, forming": 1.03, "Si–S, forming": 2.59}, "barrier_eV": {"r²SCAN+rVV10": 1.83, "rev-vdW-DF2": 1.8, "optB88-vdW": 1.93, "HSE06-D3(BJ)": 1.87, "ωB97M-V": 1.96, "spread": "0.16 eV (9%)"}, "top_eV": {"r²SCAN+rVV10": 0.89, "rev-vdW-DF2": 0.91, "optB88-vdW": 0.76, "HSE06-D3(BJ)": 0.76, "ωB97M-V": 0.98, "spread": "0.22 eV (25%)"}, "reaction_energy_with_the_by_product_in_the_gas_eV": {"r²SCAN+rVV10": 0.26, "rev-vdW-DF2": 0.22, "optB88-vdW": 0.11, "HSE06-D3(BJ)": 0.05, "ωB97M-V": 0.19, "spread": "0.21 eV (81%)"}, "desorption_barrier_of_the_by_product_eV": {"r²SCAN+rVV10": 0.32, "rev-vdW-DF2": 0.23, "optB88-vdW": 0.28, "HSE06-D3(BJ)": 0.21, "ωB97M-V": 0.27, "spread": "0.11 eV (34%)"}, "vibrations": "calculated", "log10_prefactor_per_second_at_250_C": 11.1}, "log10_rate_of_the_fastest_reaction_per_site_per_second": {"r²SCAN+rVV10": [-12.6, -10.4, -9.0], "rev-vdW-DF2": [-12.8, -10.6, -9.1], "optB88-vdW": [-11.7, -9.2, -7.9], "HSE06-D3(BJ)": [-11.3, -9.2, -8.0], "ωB97M-V": [-13.7, -11.3, -9.7], "spread": [2.4, 2.1, 1.8]}, "other_reactions": [{"equation": "PhSH → SPh* + H*, by S–H scission, opening one of the face's Si–O bonds", "notes_on_the_results": {"doubts": ["At 250 °C its product mostly falls back."]}}]}}, "inhibitor_layers": {"TiN(100)": {"form": "a layer of C₆H₅S from PhSH, held by S–Ti bonds (PhSH → C₆H₅S* + ½ H₂)", "molecules_in_the_cell": 5, "molecules_per_nm2": 2.8, "height_Å": 4.6, "bonds_to_the_face": {"S–Ti": {"for_each_molecule": 1.2, "mean_Å": 2.53}}, "share_of_the_face_hidden_from_above": 0.94, "widest_opening_from_above_Å": 1.2, "widest_opening_with_one_missing_Å": 2.6, "energy_of_adding_the_first_eV": {"r²SCAN+rVV10": -2.12, "rev-vdW-DF2": -1.83, "optB88-vdW": -2.0, "spread": "0.29 eV (14%)"}, "loss_by_H₂": {"equation": "C₆H₅S* + H₂ → PhSH + H*", "doubts": ["Some of these results are doubtful; see the notes after them."], "top_eV": {"r²SCAN+rVV10": 0.82, "rev-vdW-DF2": 0.79, "optB88-vdW": 0.85, "spread": "0.06 eV (7%)"}, "note": "In r²SCAN+rVV10 its top is crossed far faster than this, and the rate is set by the escape of what leaves.", "reaction_energy_with_the_by_product_adsorbed_eV": {"r²SCAN+rVV10": 0.7, "rev-vdW-DF2": 0.7, "optB88-vdW": 0.73, "spread": "0.03 eV (4%)"}, "reaction_energy_with_the_by_product_in_the_gas_eV": {"r²SCAN+rVV10": 2.27, "rev-vdW-DF2": 2.08, "optB88-vdW": 2.34, "spread": "0.26 eV (11%)"}, "vibrations": "calculated", "log10_rate_per_molecule_per_second": {"r²SCAN+rVV10": [-17.5, -12.4, -9.0], "rev-vdW-DF2": [-15.3, -10.6, -7.5], "optB88-vdW": [-18.3, -13.1, -9.6], "spread": [3.0, 2.5, 2.1]}, "notes_on_the_results": {"doubts": ["The layer is crowded, in that its weakest molecule gains 0.7 eV less than a lone one in r²SCAN+rVV10. Any one molecule's loss can relieve that, so a fast loss may only thin the layer."]}}}, "SiO₂": {"no_layer": "No layer was built, since by r²SCAN+rVV10 the whole molecule leaves within a second even at 100 °C, and no reaction that was found would leave a lasting product within an hour at 1 kPa and up to 400 °C."}}, "precursor_on_a_full_layer": {"TiN(100)": {"cell": "1.78 nm², with 220 atoms in the slab and its layer, 2×2 k-points and a cutoff of 540 eV", "not_searched": ["The clean face's reaction Mo(CO)₆ → MoC₆O₆*, with new covalent bonds wasn't searched here."], "whole_molecule": {"held_by": "no bond or hydrogen bond, going by distances", "shortest_distances_Å": {"its O to an inhibitor's H": 2.6}, "height_of_its_Mo_above_the_undisturbed_layer's_highest_heavy_atom_Å": 1.2, "bader_charge_of_the_bound_molecule_e": -0.04, "binding_energy_eV": {"r²SCAN+rVV10": -0.52, "rev-vdW-DF2": -0.42, "optB88-vdW": -0.64, "spread": "0.22 eV (42%)"}, "vibrations": "estimated", "desorption": {"log10_prefactor_per_second_at_250_C": 16.4, "log10_rate_constant_per_second": {"r²SCAN+rVV10": [11.6, 12.5, "at once"], "rev-vdW-DF2": [12.7, "at once", "at once"], "optB88-vdW": [10.1, 11.3, 12.1], "spread": [2.6, null, null]}}}, "fastest_reaction_by_r²SCAN+rVV10_at_250_C": {"equation": "[C₆H₅S]* + Mo(CO)₆ → [C₆H₅S]Mo(CO)₅* + CO, where the inhibitor's group is in square brackets", "doubts": ["Some of these results are doubtful; see the notes after them."], "sort": "an attack at a lone pair of the inhibitor's S", "lengths_at_its_top_Å": {"Mo–C, parting": 2.68, "Mo–S, forming": 3.11}, "barrier_eV": {"r²SCAN+rVV10": 1.16, "rev-vdW-DF2": 1.24, "optB88-vdW": 1.13, "spread": "0.11 eV (9%)"}, "reaction_energy_with_the_by_product_in_the_gas_eV": {"r²SCAN+rVV10": 0.06, "rev-vdW-DF2": 0.25, "optB88-vdW": -0.03, "spread": "0.28 eV"}, "vibrations": "estimated", "log10_prefactor_per_second_at_250_C": 11.0, "notes_on_the_results": {"doubts": ["Its saddle wasn't followed down to the reactants and the products."]}}, "log10_rate_of_the_fastest_reaction_per_site_per_second": {"r²SCAN+rVV10": [-9.7, -8.1, -7.0], "rev-vdW-DF2": [-11.6, -9.7, -8.4], "optB88-vdW": [-7.8, -6.6, -5.7], "spread": [3.8, 3.1, 2.7]}}}, "comparison": {"about": "These are calculated steps on ideal slabs, and no forecast of whether or where a film grows, even where the methods agree. A rule that we built on such steps called 22 of 50 published cases of selective deposition rightly (44%), where always saying “no selectivity” gets 25. What follows comes from the same states as the rates above. The precursor's uptake is how often an empty site gains it for at least a second. Where the bound molecule stays that long, every collision is assumed to count, less any that a calculated saddle before that state turns back. Otherwise it's the collisions times the chance of its likeliest reaction that leaves its central atom there. It has a range where a product can fall back or carry that atom off, or where the whole molecule, if it ignored its neighbours, would fill most sites but leaves within a second, as the further step that uses that state up takes a second or no time. Where r²SCAN+rVV10 has a by-product leave within that second, its calculated exit is the further step, and gives no range. By our own criterion the inhibitor stays where a lone molecule takes the layer's form within 100 s at 100 Pa, and then can't return to the gas within a second. A form that loses an H to a metal, or an acidic one to a bare metallic nitride's N or a metal's adsorbed O (whose hop to the metal is assumed), stays instead unless it's over 0.2 eV uphill in free energy, with that H adsorbed or gone as H₂ at 0.1 Pa, and always where we lack the H's energy. The layer is then taken to be complete, unless heat removes one of its molecules, or takes one over the top of a scission on a metal (other than a β hydrogen's), within a second, which may only thin it, and the precursor then has no rate. Nor has it where a form that wouldn't last crosses such a top, or loses one of two fragments other than H, sooner than it returns to the gas. Otherwise, where no form stays the surface is taken to be clean, though a few molecules may still break there, and where only another form does, whose layer wasn't calculated, the precursor has no rate. A layer is full by our own cut-off on what a further molecule gains, and a missing molecule's site is as it was before the inhibitor came. Further bonds, cross-links and reactions of a molecule's leftover ligands are left out, and only a few sorts of loss were searched. A form that has given off a by-product is assumed not to return, though on a hydroxylated oxide it might, by taking a neighbouring OH's proton.", "the_inhibitor's_fate": {"TiN(100)": {"note": "These leave out its decomposition, which has no calculated rate.", "r²SCAN+rVV10": ["stays unless it decomposes", "stays unless it decomposes", "stays unless it decomposes"], "rev-vdW-DF2": ["stays unless it decomposes", "stays unless it decomposes", "stays unless it decomposes"], "optB88-vdW": ["stays unless it decomposes", "stays unless it decomposes", "stays unless it decomposes"]}, "SiO₂": {"r²SCAN+rVV10": ["reacts too slowly to stay", "reacts too slowly to stay", "reacts too slowly to stay"], "rev-vdW-DF2": ["reacts too slowly to stay", "reacts too slowly to stay", "reacts too slowly to stay"], "optB88-vdW": ["reacts too slowly to stay", "reacts too slowly to stay", "reacts too slowly to stay"], "HSE06-D3(BJ)": ["reacts too slowly to stay", "reacts too slowly to stay", "reacts too slowly to stay"], "ωB97M-V": ["reacts too slowly to stay", "reacts too slowly to stay", "reacts too slowly to stay"]}}, "log10_of_the_precursor's_uptake_on_TiN(100)_over_that_on_SiO₂": {"without the inhibitor": {"r²SCAN+rVV10": [9.9, 8.8, 7.8], "rev-vdW-DF2": [11.5, "7.5 to 9.5", "3.9 to 7.8"], "optB88-vdW": [7.1, 6.4, "3.2 to 6.1"], "spread": [4.4, 3.1, 4.6]}}, "at_250_C": {"the inhibitor": "By r²SCAN+rVV10, on TiN(100) the inhibitor stays unless it decomposes, and on SiO₂ it reacts too slowly to stay. On TiN(100) one more molecule would still lower the free energy, by about 0.2 eV, so a real layer may be denser, and may block better. On TiN(100) no rate is given for the layer's loss by heat.", "without the inhibitor": "By r²SCAN+rVV10, on TiN(100) the precursor is taken up by reacting (Mo(CO)₆ → Mo(CO)₅* + CO* (one of its paths)), at about 10^4 s⁻¹. On TiN(100) part of that reaction's way has no calculated top, so the rate may be too high. On SiO₂ the precursor is taken up by reacting (Mo(CO)₆ → Mo(CO)₅* + CO), at about 10^-5 s⁻¹. Its calculated uptake is at least tenfold faster on TiN(100) by all 3 methods."}}, "run_times": {"about": "Measured hours of all the calculations that this pair draws on, most of which other records share. A card is a GPU.", "programs": ["dft", "dft", "PET-MAD-S 1.6.0", "dft-python", "simple-dftd3 1.7"], "r²SCAN+rVV10": {"core_hours": 2136.66}, "rev-vdW-DF2": {"core_hours": 189.86}, "optB88-vdW": {"core_hours": 259.52}, "HSE06-D3(BJ)": {"core_hours": 0.18, "card_hours": 0.07}, "ωB97M-V": {"core_hours": 0.43, "card_hours": 0.13}, "searches, and other runs": {"core_hours": 568.83, "card_hours": 0.26}}}